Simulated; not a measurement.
{"formula": "Rb5LiSb2", "space_group": "P6_3/mmc", "property": "refractive index and optical absorption", "method": {"name": "r²SCAN+rVV10 by independent particles, moved to HSE06's gap, without excitons, local fields, phonons or spin–orbit coupling", "program": "dft", "known_error": "In our tests on 54 crystals with direct gaps over 1.2 eV, it missed the refractive index measured below the gap by 3% on average, while Abbe numbers were about a quarter too high, and absorption near the edge was often only half the measured."}, "notes": ["If p, d or f levels of Sb form a band edge, spin–orbit coupling mixes them, which can brighten a weak or forbidden transition, though not one that parity forbids.", "The remaining notes are on the crystal's structure and ground state.", "Without spin–orbit coupling, a narrow gap in r²SCAN+rVV10 of a compound of Sb, Te, Hg or Tl can be too wide as well as too narrow."], "caution": "Some of these results are doubtful; see the notes after them.", "structure": {"cell": {"a": 6.289, "c": 20.886}, "sites": [["Rb", "2c", "1/3", "2/3", 0.25], ["Rb", "4e", 0, 0, 0.1357], ["Rb", "4f", "1/3", "2/3", 0.052], ["Li", "2d", "1/3", "2/3", 0.75], ["Sb", "4f", "1/3", "2/3", 0.6248]], "relaxed_in": "r²SCAN+rVV10", "starting_structure": "a calculated one from the Alexandria database"}, "values": {"refractive_index_at_long_wavelengths": 2.46, "electronic_permittivity": 6.07, "refractive_index_at_589_nm": 3.2, "refractive_index_at_589_nm_by_polarisation": {"across c": 2.96, "along c": 3.64}, "birefringence_at_long_wavelengths": 0.149, "birefringence_at_589_nm": 0.684, "abbe_number": null, "onset_of_direct_absorption_at_1_per_μm_eV": 1.21, "onset_above_band_gap_eV": 0.42, "onset_of_direct_absorption_at_10_per_μm_eV": 2.01, "direct_absorption_at_589_nm_per_μm": 13, "efficiency_of_an_ideal_solar_cell_0.5_μm_thick_by_direct_absorption_percent": 18.4}, "ground_state": {"method": "r²SCAN+rVV10", "program": "dft", "energy_above_hull_meV_per_atom": 18, "magnetic_order": "none"}, "notes_on_the_results": {"notes": ["Every transition is moved up by 0.21 eV, which makes the least direct gap 0.94 eV, as in HSE06. The band gap in HSE06 is 0.79 eV, and without phonons nothing is absorbed between the two.", "The transition across r²SCAN+rVV10's least direct gap, at Γ, is forbidden or nearly so: its Kane energy 2|p|²/m is under 0.01 eV. The first transition at that point whose mean Kane energy is 1 eV or more lies 0.20 eV higher.", "The polarisations' onsets lie close together: their spread, from where one reaches 1 per μm to where all do, is 0.07 eV.", "Up to 8 eV, the mean ε₂, smoothed by 0.1 eV, has peaks of 7.2 at 2.3 eV, 7.4 at 3.1 eV, 6.4 at 4.2 eV and 2.2 at 7.0 eV.", "Light of 589 nm lies above the direct gap, so the index there is the real part of a complex one, which we haven't tested and which can change fast with the wavelength. The mean index doesn't rise from 656 nm to 486, where it is 2.93 and 2.70, so it has no Abbe number.", "Sunlight (AM1.5G) offers 55.3 mA/cm² above the band gap of 0.79 eV, of which a film 500 nm thick on a mirror, with no reflection at its front, absorbs 40.3 by direct transitions. With only the radiative loss of a perfect absorber with that gap, a film's efficiency would be 18.4%.", "Spin–orbit coupling, which is left out, narrows the least direct gap by 0.16 eV, and may move the onsets by as much.", "The onsets share the error of HSE06's gap. In our tests on 27 semiconductors to which it gave under 1 eV, HSE06 missed the measured gap by 0.2 eV on average."]}, "run_times": {"this_property": ["HSE06 single point with band energies (16 atoms, 32 k-points, bands at 2 k-points): 33 s on 32 vCPUs (Intel Xeon).", "r²SCAN+rVV10 single point with independent-particle optics (16 atoms, 72 k-points, 195 bands, k·p interpolation between the k-points): 3.6 min on 4 vCPUs (Intel Xeon).", "r²SCAN+rVV10 single point with independent-particle optics (16 atoms, 72 k-points, 1 k-point for the optics, 30 empty bands): 94 s on 4 vCPUs (Intel Xeon).", "Together these used 38 vCPU-minutes."]}}